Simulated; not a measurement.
{"formula": "Ba2AgGa3", "space_group": "Fmmm", "property": "optical response and colour of a metal", "method": {"name": "r²SCAN", "program": "dft", "known_error": "In our tests on 21 metals, its reflectance near 633 nm missed the measured one by 4 percentage points in the median, but by 19 to 28 in copper, TiN and AuAl₂, and in an earlier test by 38 in VN."}, "notes": ["The spectrum is that of independent particles, without local fields or spin–orbit coupling. The free electrons' damping isn't calculated, but taken as 0.1 eV. The transitions between bands are smeared by 0.1 eV, and their lifetimes, which would smooth peaks and dips, are left out.", "A reflectance is a flat surface's at normal incidence, and the colour is that of its mirror reflection in daylight. They and ε are means over polarisations. The film is free-standing and has that mean ε, and the sunlight is AM1.5G. The sphere is far smaller than the wavelength, and a value for a range is a mean over photon energy. The dip is the lowest clear local minimum from 390 to 750 nm, and its place is only rough.", "The lowest plasmon is taken as the first energy at which ε₁ rises through zero with an ε₂ under 2, or under 5 if that zero is sharp. The strongest peak of energy loss can lie far higher. Over 8 eV ε₁ often grazes zero, so the plasmon can be many eV wide, and another zero could have counted. Its energy hasn't been tested against measurement."], "structure": {"cell": {"a": 9.092, "b": 9.795, "c": 15.768}, "sites": [["Ba", "8f", 0.25, 0.25, 0.25], ["Ba", "8h", 0, 0.2317, 0], ["Ag", "8i", 0, 0, 0.1686], ["Ga", "8i", 0, 0, 0.3399], ["Ga", "16n", 0.2357, 0, 0.4198]], "relaxed_in": "r²SCAN", "starting_structure": "a calculated one from the Alexandria database"}, "values": {"unscreened_plasma_energy_of_free_electrons_eV": 2.89, "least_unscreened_plasma_energy_over_polarisations_eV": 1.58, "polarisation_of_plasmon_and_onset": "along a", "lowest_plasmon_eV": 9.69, "interband_onset_eV": null, "reflectance_percent": {"450 nm": 37, "550 nm": 44, "633 nm": 56, "650 nm": 57}, "permittivity_at_633_nm": {"ε1": -5.0, "ε2": 8.8}, "dip_in_reflectance": {"wavelength_nm": 500, "reflectance_percent": 31}, "interband_ε2": {"0.5 eV": 30, "0.75 eV": 31, "1 eV": 32, "1.25 eV": 26, "1.5 eV": 17, "2 eV": 8.2, "3 eV": 7.9, "5 eV": 5.7}, "plasmonic_quality_−ε1/ε2_at_633_nm": 0.57, "colour_CIELAB": {"L*": 73, "a*": 11, "b*": 10, "C*": 15}, "sunlight_absorbed_by_an_opaque_piece_percent": 47, "daylight_through_a_10_nm_film_percent": 51, "width_of_hyperbolic_range_eV": 0.0, "absorption_of_a_small_sphere_in_water_um2_per_um3": {"400 to 700 nm": 25, "700 to 1350 nm": 6.1}, "mean_interband_ε2_from_800_to_2500_nm": 27}, "ground_state": {"method": "r²SCAN", "program": "dft", "energy_above_hull_meV_per_atom": 47, "magnetic_order": "none"}, "notes_on_the_results": {"notes": ["The free electrons' plasma energy is 2.89 eV (3.4 along a, 1.6 along b and 3.3 along c). The plasmon is given for light polarised along a, where the crystal conducts best. That polarisation's ε₁ first rises through zero at 2.45 eV, but with an ε₂ of 5.7 that is too damped to count as a plasmon. The lowest zero that is sharp, or has little loss, is the plasmon at 9.69 eV.", "Up to 8 eV, the mean ε₂ of the transitions between bands has a local peak of 8.6 at 2.8 eV. For light polarised along a, the ε₂ of the transitions between bands is already over 1 at 0.3 eV, the lowest energy that is looked at, so no onset is given. A clear window, in which it stays under 1 just above the plasmon, is looked for only where the plasmon lies under 5 eV.", "At 633 nm, by axis, ε is −9.5 + 8.8i along a, 2.7 + 8.8i along b and −8.3 + 8.8i along c. Depending on the polarisation, it reflects 68% along a, 35% along b and 65% along c, a contrast of 33 points.", "Between 0.5 and 5 eV, a small sphere of it in water absorbs with its most prominent peak at 2.30 eV, where its cross-section for each volume is 35 μm² per μm³ and ε is −3.1 + 5.1i for the polarisation that absorbs most. By 5 eV that cross-section has risen further, to 82. The sphere's plasmon needs ε₁ near −3.5 and a small ε₂.", "From 2.70 eV to 4.82 eV, ε₁ is negative for one polarisation and positive for another, and that is the widest of several such stretches. But to count as hyperbolic it has to be larger in size than ε₂ in both, and no such range is 0.05 eV wide. Within that stretch it comes nearest at 3.52 eV, where ε is −2.9 + 6.7i along a, 5.1 + 5.9i along b and −2.6 + 7.3i along c."]}, "run_times": {"this_property": ["r²SCAN single point with independent-particle optics (12 atoms, 192 k-points, 48-point k-mesh for the optics, 194 bands, k·p interpolation between the k-points): 2.6 min on 4 vCPUs (AMD EPYC)."]}}